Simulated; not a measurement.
{"formula": "Sr5(AsO4)3Cl", "space_group": "P6_3/m", "property": "refractive index and optical absorption", "method": {"name": "r²SCAN by independent particles, moved to HSE06's gap, without excitons, local fields, phonons or spin–orbit coupling", "program": "dft", "known_error": "In our tests on 54 crystals with direct gaps over 1.2 eV, it missed the refractive index measured below the gap by 3% on average, while Abbe numbers were about a quarter too high, and absorption near the edge was often only half the measured."}, "notes": ["The remaining notes are on the crystal's structure and ground state.", "The gap in r²SCAN is typically 20 to 30% too narrow, by our tests."], "values": {"refractive_index_at_long_wavelengths": 1.72, "electronic_permittivity": 2.95, "refractive_index_at_589_nm": 1.74, "birefringence_at_long_wavelengths": 0.002, "birefringence_at_589_nm": 0.002, "abbe_number": 57, "onset_of_direct_absorption_at_1_per_μm_eV": 6.33, "onset_above_band_gap_eV": 0.38, "onset_of_direct_absorption_at_10_per_μm_eV": 6.97, "direct_absorption_at_589_nm_per_μm": 0, "efficiency_of_an_ideal_solar_cell_0.5_μm_thick_by_direct_absorption_percent": 0.0}, "structure": {"cell": {"a": 10.23, "c": 7.267}, "sites": [["Sr", "4f", "1/3", "2/3", 0.0023], ["Sr", "6h", 0.2519, 0.0001, 0.25], ["As", "6h", 0.4078, 0.3745, 0.25], ["O", "6h", 0.1554, 0.6658, 0.25], ["O", "6h", 0.5285, 0.1279, 0.25], ["O", "12i", 0.0948, 0.3552, 0.5638], ["Cl", "2b", 0, 0, 0]], "relaxed_in": "r²SCAN", "starting_structure": "a calculated one from the Materials Project"}, "ground_state": {"method": "r²SCAN", "program": "dft", "energy_above_hull_meV_per_atom": 0, "magnetic_order": "none"}, "notes_on_the_results": {"notes": ["Every transition is moved up by 1.12 eV, which makes the least direct gap 6.05 eV, as in HSE06. The band gap in HSE06 is 5.96 eV, and without phonons nothing is absorbed between the two.", "The transition across r²SCAN's least direct gap, at Γ, is weak: its Kane energy 2|p|²/m is 0.02 eV, as a mean over polarisations (0.00 across c and 0.06 along c). The first transition at that point whose mean Kane energy is 1 eV or more lies 0.23 eV higher.", "Some polarisation reaches 1 per μm at 6.31 eV, and at 6.44 eV all of them do, a spread of 0.13 eV. By axis, it is first reached at 6.31 eV across c and 6.44 eV along c.", "Up to 13 eV, the mean ε₂, smoothed by 0.1 eV, has peaks of 3.1 at 8.6 eV and 3.8 at 11.4 eV.", "The onsets share the error of HSE06's gap. In our tests on crystals other than halides to which it gave 4 to 6 eV, HSE06 missed 14 measured band gaps by 0.4 eV on average, nearly always too narrow, and 28 edges of absorption by as much, either way."]}, "run_times": {"this_property": ["HSE06 single point with band energies (42 atoms, 12 k-points, bands at 4 k-points): 50 s on 16 vCPUs (AMD EPYC).", "r²SCAN single point with independent-particle optics (42 atoms, 36 k-points, 359 bands, k·p interpolation between the k-points): 7.4 min on 4 vCPUs (AMD EPYC).", "r²SCAN single point with independent-particle optics (42 atoms, 36 k-points, 1 k-point for the optics, 133 empty bands): 30 s on 16 vCPUs (AMD EPYC).", "Together these used 51 vCPU-minutes."]}}